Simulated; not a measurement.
{"title": "Co-reactant's ligand exchange, on α-cristobalite SiO₂(101) with 4.9 single silanols per nm²: first Cr(acac)₃ binds at O–H and loses acac as Hacac; and in this step H₂O replaces the grafted group's acac with OH, releasing Hacac", "sort": "co-reactant's ligand exchange", "process": "Steps of this sort occur in a co-reactant's half-cycle of atomic layer deposition. These molecules and this surface are one of many combinations that were calculated for comparison, and need not be a working process.", "equation": "O–Cr(acac)₂* + H₂O → O–Cr(OH)(acac)* + Hacac", "notation": "A star marks what is bound to the surface. The atoms before a grafted atom count the surface's hydrogens that its ligands have taken, and it may be bonded to more. acac is acetylacetonato.", "surface": "α-cristobalite SiO₂(101) with 4.9 single silanols per nm², carrying the product of O–H* + Cr(acac)₃ → O–Cr(acac)₂* + Hacac. Its Cr atom is bonded to one O and one OH of the face's own", "molecules": ["Cr(acac)₃, tris(acetylacetonato)chromium", "H₂O, water", "Hacac, acetylacetone (enol)"], "series": [{"series": "on α-cristobalite SiO₂(101) with 4.9 single silanols per nm²: first M(acac)₃ binds at O–H and loses acac as Hacac; and in this step H₂O replaces the grafted group's acac with OH, releasing Hacac", "what_changes": "the central atom M", "here": "Cr"}], "method": {"slab": "The slab was cut from the bulk crystal, with two sheets of tetrahedra. Its lowest layers are held at the bulk's places, and their cut bonds are capped with H. Its top was annealed with the learned potential PET-MAD-S 1.6, and r²SCAN+rVV10 then chose among several forms. The cell has r²SCAN+rVV10's own lattice constants. For this record DFT relaxed all but the 40 held atoms of the slab's 140 (CrSi₃₂C₁₀H₂₉O₆₈), in a periodic cell of 12.86 by 12.86 Å at 99° (1.63 nm²) that is 27.5 Å high.", "dft": "Plane-wave PAW DFT in our DFT code, with a cutoff of 540 eV (around which the plane waves fade out), the Γ point alone, Gaussian smearing of 0.01 eV and a dipole correction. Each gas is one molecule in a box, at the same cutoff. Structures were converged on r²SCAN+rVV10's own forces, to 0.03 eV/Å unless a doubt says otherwise, by our optimiser, in which a learned potential only chooses the next point. Each energy is then a single point with a search for lower electronic states, magnetic ones included. The values in HSE06-D3(BJ), rev-vdW-DF2, RPBE and ωB97M-V are such single points on r²SCAN+rVV10's structures, and not those methods' own minima or saddles. RPBE has no dispersion term, so can put a state that dispersion binds, as it does a large adsorbed molecule, far too high.", "search": "Paths were searched with the potential PET-MAD (PET-MAD-S 1.6, learned from r²SCAN without spin), with D3(BJ) added. From 12 choices of reacting atoms it relaxed 224 poses with the bonds half made, tried to climb from 32 of them to saddles, and drove the bonds from 20 other starts, and found 32 paths, repeats included. The choices were of these sorts: at the grafted Cr, with the molecule's hydrogen going straight to the acac; at the grafted Cr, with the molecule's proton passed on by an OH bonded to one Si; at the grafted Cr, with the molecule's proton passed on by an OH bonded to one Cr and one Si. A second learned potential made 192 further searches for saddles and relaxed 200 poses of the adsorbed gas. The path that is given began as the second potential's proposal. 3 of the lowest paths were then tried in DFT. The record gives one that runs downhill from the gas if there is one, and otherwise the lowest, preferring those without side reactions. Each saddle has a negative curvature in DFT, and was followed down on both sides. A lower path, or another reaction altogether, may exist. Any barrier between the gas and the path's start wasn't searched for in DFT.", "zero_point_terms": "They are harmonic, from the vibrations of 16 atoms at and around the reacting bonds, with all the others held. Each is for r²SCAN+rVV10's own states, and needn't suit a method whose value is between others. None is given for a value whose free molecule isn't wholly among those atoms.", "warnings": "The optimiser's points go through the program's interface for dynamics, which can warn of a trajectory's energy whenever the search jumps to an unrelated structure. A real change of electronic state at a given structure shows against its single point, and is then listed as a doubt."}, "known_errors": ["This sort of step missed our check against measurements. Against 4 measured apparent activation energies, of silanes with silica's OH and of water with Al–CH₃, with zero-point terms added, r²SCAN+rVV10 was off by 0.27 eV on average (31% of their mean size), and too low in 2. On the same structures the error was 0.26 eV (30%) in HSE06-D3(BJ), 0.28 eV (33%) in rev-vdW-DF2, 0.48 eV (56%) in RPBE. Of 5 differences over 0.3 eV between those cases, r²SCAN+rVV10 had the right sign in 3, and was off by 0.45 eV (55%) on average. One reference was measured in supercritical CO₂, and one is our slope through two measured rates. No barrier of a metal precursor, or on a nitride, was checked. As a rough test of energies, one molecule's ligand exchanges in r²SCAN+rVV10 released this share of a whole cycle's measured heat, which includes the film's condensation: 72% for Al₂O₃.", "In 97 random steps of this kind, searched with one potential, a second search with twice the tries found a path more than 0.1 eV lower, or one with no barrier, in 16, where barriers averaged 0.9 eV. Three slower ones hadn't ended, and neither search can find a mechanism that wasn't among its routes.", "On our structures, mostly of non-metals, VASP's single points repeated 133 of r²SCAN+rVV10's barriers to 0.008 eV on average (1% of their mean size), and 159 reaction energies to 0.012 eV (1%). A finer k-mesh moved such values by under 0.01 eV on average (under 1%), and by 0.17 eV at most.", "Energies are electronic ones, extrapolated to no smearing, with no zero-point, thermal or entropy terms and no spin–orbit coupling. They hold for this slab and coverage, and the slab's size wasn't varied for this case."], "doubts": ["Some of these results are doubtful; see the notes after them."], "reacting_bonds": {"site_and_mechanism": "at the grafted Cr, with the molecule's proton passed on by an OH bonded to one Si", "bonds_to_form": ["Cr112–O141", "H142–O105", "H109–O115"], "bonds_to_break": ["O141–H142", "O105–H109"], "bonds_free_to_break_or_stay": ["Cr112–O115", "Cr112–O119"]}, "outcome": "One saddle was found on the path. The path's largest rise is from the adsorbed complex to the products apart.", "values": [{"quantity": "barrier", "definition": "The energy of the saddle less that of the adsorbed complex. The path itself starts 0.16 eV above the latter, and no barrier between those two was calculated.", "eV": {"r²SCAN+rVV10": 1.13, "HSE06-D3(BJ)": 1.17, "rev-vdW-DF2": 1.11, "RPBE": 1.1, "ωB97M-V": 1.12}, "agreement": "The slab's 4 methods with dispersion span 0.06 eV, or 5% of r²SCAN+rVV10's value.", "zero_point_term_to_add_eV": {"r²SCAN+rVV10": -0.03}}, {"quantity": "saddle's energy from the gas", "definition": "The energy of the saddle less that of the reactants apart. It's negative where the saddle lies below the gas's level.", "eV": {"r²SCAN+rVV10": 0.24, "HSE06-D3(BJ)": 0.34, "rev-vdW-DF2": 0.3, "RPBE": 0.72, "ωB97M-V": 0.32}, "agreement": "The slab's 4 methods with dispersion agree on the sign, and span 0.10 eV, or 42% of r²SCAN+rVV10's value. RPBE, without dispersion, has the same sign as r²SCAN+rVV10.", "zero_point_term_to_add_eV": {"r²SCAN+rVV10": 0.1}}, {"quantity": "reverse barrier", "definition": "The energy of the saddle less that of the path's end.", "eV": {"r²SCAN+rVV10": 0.05, "HSE06-D3(BJ)": 0.06, "rev-vdW-DF2": 0.07, "RPBE": 0.06, "ωB97M-V": 0.02}, "agreement": "The slab's 4 methods with dispersion span 0.05 eV.", "zero_point_term_to_add_eV": {"r²SCAN+rVV10": -0.01}}, {"quantity": "largest rise", "definition": "Each method's own largest rise from one state to a later one, between the reactants and the products, among the states that it calculated. In r²SCAN+rVV10 it's from the adsorbed complex to the products apart.", "eV": {"r²SCAN+rVV10": 2.98, "HSE06-D3(BJ)": 2.81, "rev-vdW-DF2": 2.61, "RPBE": 1.44, "ωB97M-V": 3.02}, "agreement": "The slab's 4 methods with dispersion span 0.41 eV, or 14% of r²SCAN+rVV10's value."}, {"quantity": "adsorption energy", "definition": "The energy of the adsorbed complex less that of the reactants apart. It's negative where the gas binds, before it reacts. Only places near the reacting sites were searched.", "eV": {"r²SCAN+rVV10": -0.89, "HSE06-D3(BJ)": -0.82, "rev-vdW-DF2": -0.81, "RPBE": -0.38, "ωB97M-V": -0.8}, "agreement": "The slab's 4 methods with dispersion agree on the sign, and span 0.09 eV, or 10% of r²SCAN+rVV10's value. RPBE, without dispersion, has the same sign as r²SCAN+rVV10.", "zero_point_term_to_add_eV": {"r²SCAN+rVV10": 0.13}}, {"quantity": "reaction energy", "definition": "The energy of the products apart less that of the reactants apart. It's negative where the step releases energy. The surface after was relaxed from this path's end, and may not be in its lowest form.", "eV": {"r²SCAN+rVV10": 2.09, "HSE06-D3(BJ)": 1.98, "rev-vdW-DF2": 1.8, "RPBE": 1.06, "ωB97M-V": 2.22}, "agreement": "The slab's 4 methods with dispersion agree on the sign, and span 0.42 eV, or 20% of r²SCAN+rVV10's value. RPBE, without dispersion, has the same sign as r²SCAN+rVV10."}, {"quantity": "reaction energy to the lowest product found", "definition": "The same equation's energy, to the lowest product of a separate search over sites and conformers, which a learned potential proposed and DFT relaxed. No path to that product was calculated. This case's series take this value. Its route or site, before it relaxed: at the grafted Cr, with the molecule's proton passed on by an OH bonded to one Cr and one Si. In it O104 is bonded to H142, Si81 and Cr112; Cr112 is bonded to O115, O141, O119, O98 and O104; O141 is bonded to H143 and Cr112; H142 is bonded to O104.", "eV": {"r²SCAN+rVV10": 1.5, "HSE06-D3(BJ)": 1.48, "rev-vdW-DF2": 1.31, "RPBE": 0.68, "ωB97M-V": 1.61}, "agreement": "The slab's 4 methods with dispersion agree on the sign, and span 0.30 eV, or 20% of r²SCAN+rVV10's value. RPBE, without dispersion, has the same sign as r²SCAN+rVV10."}, {"quantity": "reaction energy before anything leaves", "definition": "The energy of the path's end less that of the reactants apart.", "eV": {"r²SCAN+rVV10": 0.2, "HSE06-D3(BJ)": 0.29, "rev-vdW-DF2": 0.23, "RPBE": 0.66, "ωB97M-V": 0.3}, "agreement": "The slab's 4 methods with dispersion agree on the sign, and span 0.10 eV, or 50% of r²SCAN+rVV10's value. RPBE, without dispersion, has the same sign as r²SCAN+rVV10.", "zero_point_term_to_add_eV": {"r²SCAN+rVV10": 0.11}}, {"quantity": "desorption energy of what leaves", "definition": "The energy of the products apart less that of the path's end. It includes the surface's relaxation afterwards, and no barrier to it was searched for.", "eV": {"r²SCAN+rVV10": 1.89, "HSE06-D3(BJ)": 1.7, "rev-vdW-DF2": 1.57, "RPBE": 0.41, "ωB97M-V": 1.92}, "agreement": "The slab's 4 methods with dispersion agree on the sign, and span 0.35 eV, or 19% of r²SCAN+rVV10's value. RPBE, without dispersion, has the same sign as r²SCAN+rVV10."}], "rate_constants": {"about": "log₁₀ of rates in s⁻¹ over one saddle at one site, by harmonic transition-state theory. Each takes its method's energies, and r²SCAN+rVV10's quantum vibrations of the atoms that the zero-point terms cover, with those under 50 cm⁻¹ raised to that. The spread is that of the methods with dispersion. It isn't the whole error, since tunnelling, other paths, anharmonic motion and the other atoms' entropy are left out. None is given where a barrier is too low for the theory, or from a molecule that the method binds by under 3kT. They haven't been checked against measurements, and aren't rates of growth or etching.", "tables": [{"of": "From the gas over the saddle. It's for a free site and an ideal gas at 1 Torr, and holds while adsorbed molecules mostly desorb again. None is given where they would mostly fill the site. The products lie above this saddle, so the whole step can be far slower.", "rates": [{"celsius": 100, "log10_per_second": {"r²SCAN+rVV10": -2.6, "HSE06-D3(BJ)": -3.9, "rev-vdW-DF2": -3.4, "RPBE": -9.0, "ωB97M-V": -3.6}, "spread_in_decades": 1.3}, {"celsius": 200, "log10_per_second": {"r²SCAN+rVV10": -1.7, "HSE06-D3(BJ)": -2.8, "rev-vdW-DF2": -2.3, "RPBE": -6.8, "ωB97M-V": -2.6}, "spread_in_decades": 1.1}, {"celsius": 300, "log10_per_second": {"r²SCAN+rVV10": -1.2, "HSE06-D3(BJ)": -2.0, "rev-vdW-DF2": -1.7, "RPBE": -5.3, "ωB97M-V": -1.9}, "spread_in_decades": 0.8}, {"celsius": 400, "log10_per_second": {"r²SCAN+rVV10": -0.7, "HSE06-D3(BJ)": -1.5, "rev-vdW-DF2": -1.2, "RPBE": -4.3, "ωB97M-V": -1.3}, "spread_in_decades": 0.8}]}, {"of": "From the adsorbed complex over the saddle. The molecule can desorb instead, so this doesn't rank gases by how readily they react. The products lie above this saddle, so the whole step can be far slower.", "rates": [{"celsius": 100, "log10_per_second": {"r²SCAN+rVV10": -2.4, "HSE06-D3(BJ)": -2.8, "rev-vdW-DF2": -2.1, "RPBE": -1.9, "ωB97M-V": -2.2}, "spread_in_decades": 0.7}, {"celsius": 200, "log10_per_second": {"r²SCAN+rVV10": 0.8, "HSE06-D3(BJ)": 0.4, "rev-vdW-DF2": 1.0, "RPBE": 1.2, "ωB97M-V": 1.0}, "spread_in_decades": 0.6}, {"celsius": 300, "log10_per_second": {"r²SCAN+rVV10": 2.9, "HSE06-D3(BJ)": 2.6, "rev-vdW-DF2": 3.0, "RPBE": 3.2, "ωB97M-V": 3.0}, "spread_in_decades": 0.4}, {"celsius": 400, "log10_per_second": {"r²SCAN+rVV10": 4.3, "HSE06-D3(BJ)": 4.1, "rev-vdW-DF2": 4.5, "RPBE": 4.6, "ωB97M-V": 4.4}, "spread_in_decades": 0.4}]}]}, "notes": ["HSE06-D3(BJ)'s values are less sure, since the program warned of the surface before the step, the saddle, the path's end and the adsorbed complex (dispersion reference change)."], "states": {"about": "All of these are r²SCAN+rVV10's, unless a key names another method. An atom's number is its place in the cell, and a bonded neighbour is any atom within about 1.3 times the sum of the covalent radii, which at a saddle can be a mere contact. Energies count from the surface before the step, with any arriving gas far away. An imaginary wavenumber is from DFT's curvature along a direction that the optimiser's model gave, so its size is a lower limit. Stiff vibrations are the harmonic ones above 1300 cm⁻¹, of the atoms around the reacting bonds alone. Atoms' moments are Hirshfeld's. A slab's gap and edges are those of the whole thin slab at its k-points, surface states and underside included, so they aren't the material's own. Where a molecule has no bound empty level, its LUMO is a state of its box. The dipole is the whole cell's, and is positive where its positive end is on top.", "in_order": [{"state": "the surface before the step", "is": "a minimum", "lengths_Å": {"H109–O115": 1.8, "O105–H109": 0.98, "Cr112–O115": 1.98, "Cr112–O119": 1.96}, "stiff_vibrations_per_cm": [1396, 1538, 3427, 3747], "bonded_neighbours_Å": {"O105": "H109 0.98, Si82 1.62", "H109": "O105 0.98", "Cr112": "O98 1.90, O133 1.91, O119 1.96, O115 1.98, O129 1.98, O104 2.16", "O115": "C114 1.29, Cr112 1.98", "O119": "C117 1.27, Cr112 1.96"}, "bader_charges_e": {"O105": -1.49, "H109": 0.65, "Cr112": 1.94, "O115": -1.22, "O119": -1.22}, "moments_muB": {"cell": 3.0, "Cr112": 2.69}, "gap_eV": {"r²SCAN+rVV10": 2.6, "HSE06-D3(BJ)": 3.98}, "band_edges_from_the_vacuum_eV": {"r²SCAN+rVV10": {"highest_filled": -5.19, "lowest_empty": -2.59}, "HSE06-D3(BJ)": {"highest_filled": -6.19, "lowest_empty": -2.2}}, "dipole_e_Å": 0.69}, {"state": "the arriving gas", "is": "a molecule of H₂O", "lengths_Å": {"O141–H142": 0.96}, "stiff_vibrations_per_cm": [1642, 3811, 3913], "bonded_neighbours_Å": {"O141": "H142 0.96, H143 0.96", "H142": "O141 0.96"}, "bader_charges_e": {"O141": -1.13, "H142": 0.57}, "homo_lumo_gap_eV": {"r²SCAN+rVV10": 7.22, "HSE06-D3(BJ)": 7.97}}, {"state": "the adsorbed complex", "is": "a minimum off the path, the lowest that was found with the gas whole, which may lie at another site", "energy_eV": -0.89, "lengths_Å": {"O141–H142": 0.99, "O141–H108": 1.69, "H142–O97": 1.71}, "stiff_vibrations_per_cm": [1403, 1535, 1675, 3068, 3358, 3464, 3709], "bonded_neighbours_Å": {"O97": "H101 0.99, Si73 1.63", "H108": "O104 1.00", "O141": "H143 0.97, H142 0.99", "H142": "O141 0.99"}, "bader_charges_e": {"O97": -1.49, "H108": 0.65, "O141": -1.22, "H142": 0.64, "sum over the atoms from the gas": 0.01}, "moments_muB": {"cell": 3.0, "Cr112": 2.69}, "gap_eV": {"r²SCAN+rVV10": 2.57, "HSE06-D3(BJ)": 3.96}, "dipole_e_Å": 0.88}, {"state": "the path's start", "is": "a minimum", "energy_eV": -0.73, "lengths_Å": {"Cr112–O141": 2.09, "H142–O105": 1.69, "H109–O115": 1.76, "O141–H142": 0.99, "O105–H109": 0.98, "Cr112–O115": 1.99, "Cr112–O119": 1.97}, "other_bonds_since_the_reactants": "O104–Cr112 parted"}, {"state": "the saddle", "is": "a saddle", "energy_eV": 0.24, "lengths_Å": {"Cr112–O141": 1.95, "H142–O105": 1.02, "H109–O115": 0.98, "O141–H142": 1.51, "O105–H109": 2.87, "Cr112–O115": 2.09, "Cr112–O119": 1.99}, "angles_deg": {"H142–O141–Cr112": 108, "O115–Cr112–O141": 92, "O119–Cr112–O141": 88, "O141–H142–O105": 176, "H109–O105–H142": 80, "O105–H109–O115": 74, "Cr112–O115–H109": 115}, "imaginary_wavenumber_per_cm": 151, "stiff_vibrations_per_cm": [1303, 1316, 1483, 1590, 2633, 3527, 3584, 3732], "bonded_neighbours_Å": {"O105": "H142 1.02, Si82 1.59", "H109": "O115 0.98", "Cr112": "O133 1.90, O98 1.91, O141 1.95, O129 1.97, O119 1.99, O115 2.09", "O115": "H109 0.98, C114 1.34, Cr112 2.09", "O119": "C117 1.25, Cr112 1.99", "O141": "H143 0.97, Cr112 1.95", "H142": "O105 1.02"}, "bader_charges_e": {"O105": -1.53, "H109": 0.65, "Cr112": 1.93, "O115": -1.21, "O119": -1.2, "O141": -1.22, "H142": 0.66}, "moments_muB": {"cell": 3.0, "Cr112": 2.67}, "gap_eV": {"r²SCAN+rVV10": 2.03, "HSE06-D3(BJ)": 3.27}, "dipole_e_Å": 0.86, "other_bonds_since_the_reactants": "O104–Cr112 parted"}, {"state": "the path's end", "is": "a minimum", "energy_eV": 0.2, "lengths_Å": {"Cr112–O141": 1.95, "H142–O105": 1.02, "H109–O115": 1.0, "O141–H142": 1.49, "O105–H109": 3.37, "Cr112–O115": 2.1, "Cr112–O119": 1.99}, "stiff_vibrations_per_cm": [1308, 1342, 1542, 1586, 2618, 3075, 3275, 3741], "bonded_neighbours_Å": {"O105": "H142 1.02, Si82 1.59", "H109": "O115 1.00", "Cr112": "O133 1.90, O98 1.92, O141 1.95, O129 1.97, O119 1.99, O115 2.10", "O115": "H109 1.00, C114 1.34, Cr112 2.10", "O119": "C117 1.25, Cr112 1.99", "O141": "H143 0.97, Cr112 1.95", "H142": "O105 1.02"}, "bader_charges_e": {"O105": -1.53, "H109": 0.66, "Cr112": 1.93, "O115": -1.23, "O119": -1.2, "O141": -1.22, "H142": 0.66}, "moments_muB": {"cell": 3.0, "Cr112": 2.68}, "gap_eV": {"r²SCAN+rVV10": 2.11, "HSE06-D3(BJ)": 3.37}, "dipole_e_Å": 0.8, "other_bonds_since_the_reactants": "O104–Cr112 parted"}, {"state": "the surface after the step", "is": "a minimum", "lengths_Å": {"Cr112–O141": 1.87, "H142–O105": 0.98, "O141–H142": 1.71}, "stiff_vibrations_per_cm": [3305, 3618, 3765], "bonded_neighbours_Å": {"O105": "H142 0.98, Si82 1.61", "Cr112": "O98 1.81, O133 1.85, O141 1.87, O129 1.94", "O141": "H143 0.97, Cr112 1.87", "H142": "O105 0.98"}, "bader_charges_e": {"O105": -1.5, "Cr112": 1.84, "O141": -1.23, "H142": 0.64}, "moments_muB": {"cell": 3.0, "Cr112": 2.74}, "gap_eV": {"r²SCAN+rVV10": 2.2, "HSE06-D3(BJ)": 3.87}, "band_edges_from_the_vacuum_eV": {"r²SCAN+rVV10": {"highest_filled": -5.66, "lowest_empty": -3.47}, "HSE06-D3(BJ)": {"highest_filled": -6.79, "lowest_empty": -2.92}}, "dipole_e_Å": 0.51, "other_bonds_since_the_reactants": "O104–Cr112 parted"}, {"state": "the leaving gas", "is": "a molecule of C₅H₈O₂", "lengths_Å": {"H109–O115": 1.04}, "stiff_vibrations_per_cm": [1331, 1548, 1636, 2493], "bonded_neighbours_Å": {"H109": "O115 1.04", "O115": "H109 1.04, C114 1.31", "O119": "C117 1.25"}, "bader_charges_e": {"H109": 0.64, "O115": -1.2, "O119": -1.2}, "homo_lumo_gap_eV": {"r²SCAN+rVV10": 4.03, "HSE06-D3(BJ)": 4.89}}]}, "structures": {"about": "Positions in Å of the reacting groups and the atoms that hold them, with the vacuum along +z. The slab is periodic in its plane, so two bonded atoms may be printed a cell apart. The minima and saddles are r²SCAN+rVV10's.", "the path's start": "Si82 3.43 2.71 12.77; O98 3.53 -1.34 13.76; O105 3.24 2.09 14.27; H109 3.95 1.52 14.62; Cr112 3.18 -1.20 15.62; C113 6.33 1.56 16.46; C114 5.15 0.68 16.73; O115 4.54 0.25 15.67; C116 4.76 0.39 18.03; C117 3.60 -0.35 18.36; C118 3.21 -0.48 19.80; O119 2.83 -0.92 17.53; H120 6.75 1.98 17.36; H121 6.04 2.36 15.78; H122 7.09 0.97 15.94; H123 5.33 0.81 18.83; H124 3.23 -1.54 20.07; H125 3.86 0.07 20.47; H126 2.18 -0.15 19.92; O129 4.57 -2.46 16.09; O133 1.81 -2.55 15.55; O141 1.66 0.13 15.10; H142 2.10 0.96 14.78; H143 1.31 -0.27 14.29", "the saddle": "Si82 3.38 2.86 12.81; O98 3.79 -1.54 13.88; O105 3.27 2.29 14.29; H109 5.27 0.30 14.80; Cr112 3.13 -1.05 15.60; C113 6.05 2.26 15.90; C114 4.97 1.38 16.38; O115 4.71 0.32 15.60; C116 4.26 1.55 17.52; C117 3.19 0.71 17.99; C118 2.55 1.09 19.30; O119 2.74 -0.29 17.40; H120 6.27 3.05 16.62; H121 5.74 2.72 14.96; H122 6.96 1.68 15.71; H123 4.52 2.40 18.13; H124 1.97 0.25 19.68; H125 3.29 1.41 20.03; H126 1.88 1.93 19.12; O129 4.44 -2.27 16.41; O133 1.76 -2.37 15.66; O141 1.89 0.25 14.85; H142 2.68 1.48 14.49; H143 1.60 -0.14 14.01", "the path's end": "Si82 3.39 2.87 12.82; O98 3.88 -1.61 13.89; O105 3.30 2.30 14.30; H109 5.63 -0.01 15.09; Cr112 3.22 -1.08 15.61; C113 6.11 2.25 15.89; C114 5.01 1.37 16.36; O115 4.85 0.24 15.67; C116 4.18 1.64 17.40; C117 3.15 0.79 17.90; C118 2.43 1.23 19.14; O119 2.79 -0.30 17.39; H120 6.27 3.09 16.56; H121 5.85 2.62 14.89; H122 7.04 1.68 15.80; H123 4.34 2.58 17.92; H124 1.81 0.43 19.52; H125 3.13 1.57 19.90; H126 1.80 2.09 18.88; O129 4.49 -2.33 16.44; O133 1.82 -2.37 15.65; O141 1.99 0.22 14.84; H142 2.74 1.47 14.50; H143 1.69 -0.16 14.01"}, "notes_on_the_results": {"doubts": ["Another proposed path, which might be lower, came to nothing in DFT. The path has a hump, at which no saddle was found.", "At the saddle none of the step's own bonds is clearly forming or breaking: each is either well beyond a bond's length or little changed by the unstable mode, in which H109 moves most. So it's either a very loose saddle or that of another motion on the way, such as a group's turning. Values that rest on it are this path's, and a better path may lie lower.", "This path's product lies 0.6 eV above the lowest that was found in r²SCAN+rVV10, so the rise to it is this path's alone, and the step's may be far lower."]}, "run_times": ["search for the lowest product with the learned potential PET-MAD and D3(BJ), 2 runs (143 to 155 atoms): 928 to 968 s each on 16 vCPUs (AMD EPYC).", "first guesses at the step's saddles with the learned potential PET-MAD and D3(BJ), 2 runs (143 to 155 atoms): 769 to 874 s each on 16 vCPUs (AMD EPYC).", "relaxations with a learned potential, and not DFT, 3 runs (128 to 143 atoms): 34 to 63 s each on one shared H100.", "checks of the proposed structures with the learned potential PET-MAD and D3(BJ), 3 runs (143 to 155 atoms): 148 to 845 s each on 8 vCPUs (AMD EPYC).", "r²SCAN+rVV10 relaxation in our DFT code, with the learned potential PET-MAD choosing the steps, 18 runs (112 to 143 atoms): 32 to 1,290 s each on 16 vCPUs (AMD EPYC, Intel Xeon).", "r²SCAN+rVV10 single point in our DFT code, with a search for lower electronic states, 21 runs (112 to 143 atoms): 43 to 378 s each on 16 vCPUs (AMD EPYC, AMD EPYC 9755, Intel Xeon, Intel Xeon 6975P-C, Intel Xeon Platinum 8488C).", "r²SCAN+rVV10 relaxation of a molecule in our DFT code, with the learned potential PET-MAD choosing the steps, 2 runs (43 atoms): 505 to 1,025 s each on 16 vCPUs (Intel Xeon).", "r²SCAN+rVV10 single point of a molecule in our DFT code, with a search for lower electronic states (43 atoms): 91 s on 16 vCPUs (Intel Xeon).", "search for the step's paths with the learned potential PET-MAD and D3(BJ) (143 atoms): 10,638 s on 16 vCPUs (AMD EPYC).", "searches for saddles and their ends with a learned potential, and not DFT, 3 runs (143 atoms): 51 to 806 s each on one shared H100.", "turning groups about their bonds, with no energies: 3 s on 4 vCPUs (AMD EPYC).", "r²SCAN+rVV10 relaxation of a molecule in our DFT code, with the learned potential PET-MAD choosing the steps, 3 runs (3 to 15 atoms): 12 to 37 s each on 8 vCPUs (AMD EPYC).", "r²SCAN+rVV10 single point of a molecule in our DFT code, with a search for lower electronic states, 3 runs (3 to 15 atoms): 15 to 33 s each on 8 vCPUs (AMD EPYC).", "r²SCAN+rVV10 search for saddles and their ends in our DFT code, with the learned potential PET-MAD choosing the steps (143 atoms): 11,776 s on 16 vCPUs (Intel Xeon).", "rev-vdW-DF2 single point in our DFT code, with a search for lower electronic states, 2 runs (128 to 140 atoms): 72 to 241 s each on 16 vCPUs (AMD EPYC, Intel Xeon).", "RPBE single point in our DFT code, with a search for lower electronic states, 2 runs (128 to 140 atoms): 73 to 88 s each on 16 vCPUs (Intel Xeon, Intel Xeon 6975P-C).", "HSE06-D3(BJ) single point in our DFT code, with a search for lower electronic states, 2 runs (128 to 140 atoms): 25 to 28 s each on one H100.", "ωB97M-V single point in our DFT code, with a search for lower electronic states, 2 runs (128 to 140 atoms): 52 to 54 s each on one H100.", "rev-vdW-DF2 single point of a molecule in our DFT code, with a search for lower electronic states, 2 runs (3 to 15 atoms): 11 to 43 s each on 8 vCPUs (AMD EPYC, Intel Xeon).", "RPBE single point of a molecule in our DFT code, with a search for lower electronic states, 2 runs (3 to 15 atoms): 6 to 23 s each on 8 vCPUs (AMD EPYC, Intel Xeon).", "HSE06-D3(BJ) single point of a molecule in our DFT code, with a search for lower electronic states, 2 runs (3 to 15 atoms): 12 to 53 s each on 8 vCPUs (AMD EPYC, Intel Xeon).", "ωB97M-V single point of a molecule in our DFT code, with a search for lower electronic states, 2 runs (3 to 15 atoms): 34 to 134 s each on 8 vCPUs (AMD EPYC, Intel Xeon).", "rev-vdW-DF2 single points on 4 structures in our DFT code, with a search for lower electronic states (143 atoms): 462 s on 16 vCPUs (Intel Xeon 6975P-C).", "RPBE single points on 4 structures in our DFT code, with a search for lower electronic states (143 atoms): 283 s on 16 vCPUs (Intel Xeon).", "HSE06-D3(BJ) single points on 4 structures in our DFT code, with a search for lower electronic states (143 atoms): 76 s on one H100.", "ωB97M-V single points on 4 structures in our DFT code, with a search for lower electronic states (143 atoms): 179 s on one H100.", "r²SCAN+rVV10 force constants by finite differences in our DFT code, 5 runs (128 to 143 atoms): 1,661 to 3,416 s each on 16 vCPUs (AMD EPYC, Intel Xeon).", "r²SCAN+rVV10 force constants by finite differences in our DFT code, 2 runs (3 to 15 atoms): 35 to 167 s each on 8 vCPUs (AMD EPYC, AMD EPYC 9755)."]}